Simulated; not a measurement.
{"formula": "ScAl3", "space_group": "Pm-3m", "property": "Seebeck coefficient against doping and temperature", "of": {"carriers": "electrons"}, "method": {"name": "Boltzmann equation at a constant relaxation time, on r²SCAN's bands with spin–orbit coupling", "program": "The DFT code and BoltzTraP2 26.3.1", "known_error": "In our tests on six undoped semimetals at 300 K, it had the wrong sign in four, and missed the measured coefficients by 9 to 177 μV/K. In later tests with the DFT code on ScAs and WSi₂, whose bands overlap by over 1 eV, it had the right signs, and missed their small coefficients by up to 7 μV/K. Our only test on a doped crystal whose bands overlap by over 0.1 eV in r²SCAN was Cu₃SbSe₄, which is really a semiconductor, and there it missed measured coefficients by up to 340 μV/K."}, "notes": ["Each mass is that of one parabolic band with as many electrons and the same conductivity or Seebeck coefficient. Those are of the electrons alone, and count the undoped crystal's own among them. The Seebeck mass is null where no such band was found.", "While one sign of carrier conducts, the coefficient depends on how the relaxation time changes with energy, and not on its length. The second set of values has scattering in proportion to the density of states, which in doped crystals missed measurements by more, nearly always falling short, and sometimes had the wrong sign. Among undoped semimetals it had the measured sign in CoSi, NbP, NbAs, TaAs and ScAs, but on r²SCAN's bands not in Fe₂VAl.", "Doping only moves the Fermi level in the static crystal's bands, which is crude at 10²¹ per cm³. Phonon drag and polarons are left out, and whether the crystal can be so doped or so heated isn't calculated."], "caution": "Some of these results are doubtful; see the notes after them.", "values": {"net_doping_per_cm3": [1e+18, 1e+19, 1e+20, 1e+21], "seebeck_coefficient_microvolt_per_K": {"300 K": [1, 1, 1, 1], "600 K": [2, 2, 2, 2], "900 K": [2, 2, 2, 3]}, "seebeck_coefficient_with_scattering_by_density_of_states_microvolt_per_K": {"300 K": [-3, -3, -3, -2], "600 K": [-2, -2, -2, 0], "900 K": [-1, -1, -1, 2]}, "conductivity_over_relaxation_time_1e18_per_ohm_m_s": {"300 K": [720, 720, 720, 710], "600 K": [720, 720, 710, 710], "900 K": [710, 710, 710, 710]}, "undoped_seebeck_coefficient_microvolt_per_K": {"300 K": 1, "600 K": 2, "900 K": 2}, "undoped_seebeck_coefficient_with_scattering_by_density_of_states_microvolt_per_K": {"300 K": -3, "600 K": -2, "900 K": -1}, "undoped_conductivity_over_relaxation_time_1e18_per_ohm_m_s": {"300 K": 720, "600 K": 720, "900 K": 710}, "undoped_carriers_of_each_sign_per_cm3": {"300 K": 6e+21, "600 K": 6e+21, "900 K": 6.1e+21}, "fermi_level_above_the_conduction_band_bottom_eV": {"300 K": [3.28, 3.28, 3.28, 3.34], "600 K": [3.28, 3.28, 3.29, 3.34], "900 K": [3.28, 3.28, 3.29, 3.34]}, "conductivity_mass_in_electron_masses": {"300 K": [0.48, 0.48, 0.48, 0.49], "600 K": [0.48, 0.48, 0.48, 0.48], "900 K": [0.48, 0.48, 0.48, 0.48]}, "seebeck_mass_in_electron_masses": {"300 K": [null, null, null, null], "600 K": [0.35, 0.35, 0.36, 0.42], "900 K": [0.44, 0.44, 0.45, 0.53]}, "overlap_of_these_bands_eV": 4.24}, "structure": {"cell": {"a": 4.086}, "sites": [["Sc", "1a", 0, 0, 0], ["Al", "3c", 0, 0.5, 0.5]], "relaxed_in": "r²SCAN", "starting_structure": "a calculated one from the Materials Project"}, "ground_state": {"method": "r²SCAN", "program": "dft", "energy_above_hull_meV_per_atom": 0, "magnetic_order": "none"}, "notes_on_the_results": {"notes": ["The undoped crystal's own electrons and holes change the coefficient by 10 μV/K or more up to 10²⁰ per cm³ at 300 K, up to 10²¹ at 600 K and up to 10²¹ at 900 K, and the second set's often at heavier doping and lower temperature too. Those values, of which some even have their sign reversed, hang on the overlap, and on giving electrons and holes the same relaxation time. r²SCAN can close a real gap. HSE06 gives these bands no gap.", "The bands have an overlap of 4.24 eV, against an overlap of 4.26 eV without spin–orbit coupling. A narrow gap or an overlap can change much with the method, and these results with it.", "Within 0.3 eV of their bottom, the conduction bands have minima at R (one valley). Valleys with a barrier of under 15 meV between them count as one.", "BoltzTraP2 interpolated the bands from 714 k-points that symmetry leaves distinct, and misses further points in and around the overlap by about 5 meV.", "If the real crystal has a gap, even HSE06 may leave it too narrow or closed, since the structure was relaxed without one, which can move the bonds that set it.", "The undoped values hang on the overlap, and the coefficient above all on the assumption that electrons and holes have the same relaxation time. At 300, 600 and 900 K the two sets disagree even in its sign, so the bands alone don't settle it.", "No doping that was calculated gives the coefficient the carriers' own sign, so they have no power factor.", "The remaining notes are on the crystal's structure and ground state.", "Learned potentials relaxed some other structures of this formula and put them higher, and DFT didn't calculate them, so one may still be lower."]}, "run_times": {"this_property": ["r²SCAN+SOC single point with band energies (4 atoms, 686 k-points, bands at 35 k-points): 8 s on 4 vCPUs (AMD EPYC).", "r²SCAN+SOC single point with band energies, 3 runs (4 atoms, 686 k-points): from 5 s (bands at 251 k-points) to 7 s (bands at 243 k-points) on 16 vCPUs (AMD EPYC), summing to 19 s.", "BoltzTraP2, band interpolation and Boltzmann transport (4 atoms, 9 bands, 714 irreducible k-points): 57 s on 4 vCPUs (AMD EPYC).", "BoltzTraP2, band interpolation and search for valleys (4 atoms, 9 bands, 714 irreducible k-points): 46 s on 4 vCPUs (AMD EPYC).", "Together these used 12 vCPU-minutes."]}}